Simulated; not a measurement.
{"formula": "BaAu2SnSeS3", "space_group": "P1", "property": "relaxed structure and formation energy", "method": {"name": "r²SCAN+rVV10", "program": "our DFT code", "known_error": "On compounds with a large volume per atom in our tests, it missed measured formation enthalpies by 0.06 eV per atom and volumes by 1.7% on average. Its competing phases and elements may have used any of our builds. Put on one zero, their energies agreed within 0.13 meV per atom in nine of ten, but about one magnetic run in fifty ended in another state."}, "notes": ["A learned potential took the relaxation's first steps, and DFT finished it. No distortion of lower symmetry was looked for, except any that an order of spins or orbitals brings, so the crystal may be unstable against one.", "The values with spin–orbit coupling rest on a further run, with no atom moved. All the others leave it out. In our tests on six compounds, our DFT code and VASP differed by 0.01 eV per atom on average in the coupling's effect on the formation energy.", "The hull is built from a list of measured and predicted phases of these elements, in the same method. Most of those were relaxed by a learned potential and then loosely by DFT, which in a few left the potential's cell as it was.", "In our tests the cohesive energies of 22 transition metals missed by 0.4 eV per atom on average, and a compound carries its elements' errors in proportion.", "A label such as Au1 counts that element's sites, in the structure's order.", "Our list of phases has no other structure of this formula, so none was compared."], "caution": "Some of these results are doubtful; see the notes after them.", "structure": {"cell": {"a": 6.552, "b": 6.53, "c": 6.57, "alpha": 119.42, "beta": 102.71, "gamma": 105.9}, "sites": [["Ba", "1a", 0, 0, 0], ["Au", "1a", 0.3228, 0.504, 0.8239], ["Au", "1a", 0.6934, 0.4989, 0.1655], ["Sn", "1a", 0.5023, 0.0072, 0.497], ["Se", "1a", 0.5038, 0.6004, 0.4594], ["S", "1a", 0.1531, 0.0456, 0.5383], ["S", "1a", 0.496, 0.9617, 0.1053], ["S", "1a", 0.8568, 0.3851, 0.8709]], "relaxed_in": "r²SCAN+rVV10", "before_relaxation": {"source": "a calculated one from the Open Quantum Materials Database", "space_group": "P1", "cell": {"a": 6.662, "b": 6.67, "c": 6.689, "alpha": 119.69, "beta": 101.92, "gamma": 106.55}, "sites": [["Ba", "1a", 0, 0, 0], ["Au", "1a", 0.324, 0.5085, 0.8284], ["Au", "1a", 0.6874, 0.5012, 0.1686], ["Sn", "1a", 0.5003, 0.0112, 0.5011], ["Se", "1a", 0.5024, 0.6082, 0.4652], ["S", "1a", 0.1542, 0.0534, 0.5393], ["S", "1a", 0.4925, 0.9633, 0.1108], ["S", "1a", 0.8524, 0.384, 0.8764]]}}, "values": {"formation_energy_eV_per_atom": -0.848, "energy_above_hull_meV_per_atom": 32, "cohesive_energy_eV_per_atom": 4.0, "band_gap_eV": 0.97, "gap_is_direct": false, "least_direct_gap_eV": 1.23, "density_g_per_cm3": 6.42, "volume_Å3_per_atom": 26.67, "magnetic_order": "none", "formation_energy_with_spin_orbit_eV_per_atom": -0.836, "band_gap_with_spin_orbit_eV": 0.93, "least_direct_gap_with_spin_orbit_eV": 1.19, "dimensions_of_bonding": 3, "is_polar": true, "nearest_neighbours_Å": {"Au–S": 2.32, "Sn–S": 2.43, "Au–Se": 2.44, "Ba–S": 3.28}, "neighbours": {"Ba": "6 S at 3.28 to 3.52 Å and 2 Se at 3.34 and 3.50 Å", "Au1": "3 S (1 at 2.33, 1 at 2.34 and 1 at 3.06 Å, the nearest two 179° apart), 1 Au at 2.94 Å and 1 Se at 3.14 Å [AuS₃Se, with angles of 82 to 179°; 1 more Se at 3.75 Å]", "Au2": "3 S (1 at 2.32, 1 at 3.17 and 1 at 3.18 Å), 1 Se at 2.44 Å and 1 Au at 2.94 Å [AuS₃Se, with angles of 79 to 177°; 2 more S at 3.75 to 3.76 Å]", "Sn": "3 S at 2.43 Å and 1 Se at 2.55 Å [SnS₃Se tetrahedron]", "Se": "2 Au at 2.44 and 3.14 Å, 1 Sn at 2.55 Å and 2 Ba at 3.34 and 3.50 Å", "S1, S2 and S3": "2 Au (1 at 2.32 to 2.34 and 1 at 3.06 to 3.18 Å), 1 Sn at 2.43 Å and 2 Ba at 3.28 to 3.52 Å"}, "shortest_distances_of_other_pairs_Å": {"Au–Sn": 3.56}, "lowest_mixture_of_other_formulas": [{"formula": "BaSnS3", "space_group": "Pnma", "share_of_atoms": 0.625, "formation_energy_eV_per_atom": -1.373, "structure_is_from": "the Materials Project"}, {"formula": "AuSe", "space_group": "C2/m", "share_of_atoms": 0.25, "formation_energy_eV_per_atom": -0.088, "structure_is_from": "the Materials Project"}, {"formula": "Au", "share_of_atoms": 0.125}], "energy_above_that_mixture_meV_per_atom": 32}, "notes_on_the_results": {"notes": ["Through its 2 Se and 6 S, Ba shares edges with 8 Au and 2 Sn, and corners with 8 Ba and 4 Sn. Through its 1 Se and 3 S, each Au shares edges with 4 Ba, and corners with 4 Au (Au–S/Se–Au 143 to 150°) and 4 Sn. Through its 1 Se and 3 S, Sn shares edges with 2 Ba, and corners with 4 Ba and 8 Au.", "The formation energy is relative to bcc Ba, fcc Au, grey Sn, trigonal Se and orthorhombic S₈.", "No moments survive from a start with parallel spins.", "The band gap is indirect, from the zone-boundary point k = (0.5, −0.5, 0.5) to Γ. The least direct gap lies at the zone-boundary point k = (0.5, −0.5, 0.5). Here k is in the reciprocal axes of the conventional cell.", "At its size, the gap in r²SCAN+rVV10 is typically 20 to 40% too narrow, by our tests, and can be under half the real one."]}, "run_times": {"relaxation_and_ground_state": ["The learned potential PET-MAD, first guess at the structure, which DFT may not use (8 atoms): 10 s on 4 vCPUs (AMD EPYC).", "Our DFT code, r²SCAN+rVV10 single point, 2 runs (8 atoms): 12 s (4×4×4 k-mesh, spin-polarised) and 20 s (6×6×6 k-mesh) on 16 vCPUs (AMD EPYC).", "Our DFT code, r²SCAN+rVV10 single point (8 atoms, 4×4×4 k-mesh): 18 s on 4 vCPUs (AMD EPYC).", "Our DFT code, r²SCAN+rVV10 relaxation (8 atoms, 120 k-points, 6 steps): 18 s on 16 vCPUs (AMD EPYC).", "Our DFT code, r²SCAN+rVV10 single point with band energies, 2 runs (8 atoms, 5×5×5 k-mesh): 11 s (bands at 14 k-points) and 23 s (bands at 260 k-points) on 16 vCPUs (AMD EPYC).", "Our DFT code, r²SCAN+rVV10+SOC single point with band energies (8 atoms, 4×4×4 k-mesh, bands at 13 k-points): 25 s on 16 vCPUs (AMD EPYC).", "Together these used 31 vCPU-minutes."]}}